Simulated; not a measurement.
{"formula": "Rb2MoO2F4", "space_group": "Ama2", "property": "point defect", "of": {"defect": "F on O's site"}, "method": {"name": "r²SCAN supercell at one k-point, searched from several starting structures in PBEsol, corrected for its size, and set against HSE06's band edges", "program": "VASP 6.6.1, with our DFT code for the band edges and the permittivity, and pydefect 0.10.1 for the correction"}, "notes": ["Charges from +1 to −1 were calculated, in a supercell of 72 atoms whose images lie 10.4 Å apart. There, at one mean-value k-point, away from Γ, VASP relaxed ten defect structures with PBEsol, and then, with r²SCAN, the best at each charge that the defect held. A relaxation stops, often at its first step in the second functional, once it is predicted to gain under 4 meV more in the first or 8 meV in the second, and that gain is counted. One that runs out of steps may have up to 50 meV left. The size correction (after Kumagai and Oba) uses a static permittivity of 6.1 to 7.8 by axis.", "Only the nearest neighbours are listed, so longer bonds may be left out.", "The remaining notes are on the crystal's structure and ground state.", "In a wide-gap oxide of Ti, V, Nb, Ta, Mo or W, the gap in r²SCAN is typically 0 to 15% below the measured edge of absorption, by our tests."], "caution": "Some of these results are doubtful; see the notes after them.", "structure": {"cell": {"a": 7.06, "b": 14.106, "c": 6.044}, "sites": [["Rb", "4b", 0.25, 0.0475, 0], ["Rb", "4b", 0.25, 0.2282, 0.4877], ["Mo", "4b", 0.25, 0.385, 0.0106], ["O", "8c", 0.0619, 0.3839, 0.1918], ["F", "4b", 0.25, 0.018, 0.458], ["F", "4b", 0.25, 0.2475, 0.974], ["F", "8c", 0.0694, 0.378, 0.7449]], "relaxed_in": "r²SCAN", "starting_structure": "a calculated one from the Materials Project"}, "values": {"stable_charges": null, "transition_levels": null, "formation_energy_with_fermi_level_at_valence_band_top_eV": null, "formation_energy_with_fermi_level_in_mid_gap_eV": null}, "ground_state": {"method": "r²SCAN", "program": "our DFT code", "energy_above_hull_meV_per_atom": 0, "magnetic_order": "none"}, "notes_on_the_results": {"notes": ["The band edges are HSE06's, by our DFT code, 5.1 eV apart. Aligned by the mean electrostatic potential, HSE06's valence-band top lies 0.81 eV below r²SCAN's, and its conduction-band bottom 0.44 eV above r²SCAN's, whose gap is 3.86 eV with the supercell's settings. Unless it is said below, a deep level stays put while those edges move, so its depth changes by that edge's shift.", "The defect's levels aren't settled, since at a charge of 0 and −1 a run didn't finish or didn't settle.", "The study goes on without counting those runs of the defect, so none of the numbers below is settled. As the Fermi level rises through the gap, the defect's charge goes from +1 to 0. (+1/0) lies 2.61 eV above the valence-band top and 2.51 eV below the conduction-band bottom. A missing state could only deepen the donor level.", "At a charge of +1, it has 1 Mo at 1.89 Å, where O had 1 Mo at 1.72 Å. At a charge of 0, with one unpaired electron and 81% of the atoms' spin on one Mo, it has 1 Mo at 1.96 Å, where O had 1 Mo at 1.72 Å.", "Formation energy, not settled: −0.12 eV with the Fermi level in mid-gap (−2.67 eV at the valence-band top and −0.07 eV at the conduction-band bottom), under the conditions of growth that favour the defect most, with chemical potentials, counted from the elements at 0 K, of −2.79 eV for F and −1.95 eV for O, in equilibrium with solid Rb₂MoOF₅ from Alexandria. Under the conditions that favour it least, it costs 0.85 eV more. Where the energy is below zero, the defect would form until it had moved the Fermi level.", "At a charge of 0 the defect can capture a hole from the valence-band top, which frees 2.61 eV. Its luminescence isn't settled, since its levels aren't, so these numbers are only for information. The atoms then move, by 4.3 amu^½ Å in mass-weighted distance, and give 1.12 eV to phonons, so the emission peaks at 1.49 eV. Of that relaxation, 0.45 eV is the correction for the cell's size, mostly for the ions' polarisation beyond it. The motion and its forces are only those within the cell. By the forces that set off that motion, the phonons' mean energy is 59 meV, and so the Huang–Rhys factor is 19. That makes the band 0.61 eV wide at half its height in the cold, and 0.67 eV at 300 K. The two states' parabolas cross 0.49 eV up, which is the classical barrier to capture without light. Any error in HSE06's gap passes into these energies.", "At a charge of 0 and −1 at least one starting structure didn't settle, or rearranged the whole cell, and is left out.", "Another form of this crystal is 1 meV per atom lower, so this one may be unstable to a distortion that this supercell can't hold."], "on_the_method": {"known_error": "This sort of defect wasn't checked systematically, but donors' levels deeper than 0.1 eV were 0.4 eV from measured ones on average, and anion vacancies' 0.6 eV; formation energies were 0.5 eV off for Schottky and Frenkel pairs, nearly all in halides, and a like calculation of neutral oxygen vacancies was 0.8 eV off."}}, "run_times": {"this_property": ["Our DFT code, r²SCAN single point (18 atoms, 36 k-points): 19 s on 4 vCPUs (Intel Xeon).", "Our DFT code, HSE06 single point with band energies (18 atoms, 3×3×3 k-mesh, bands at 2 k-points): 37 s on 16 vCPUs (AMD EPYC).", "Our DFT code, r²SCAN single point with band energies (18 atoms, 72 k-points, bands at 4 k-points): 32 s on 4 vCPUs (Intel Xeon).", "Our DFT code, r²SCAN DFPT Γ-point phonons, permittivity and Born charges with their ground state (18 atoms, 36 k-points, further k-points of its own for the field's response): 31 s on 16 vCPUs (AMD EPYC).", "pydefect, finite-size charge corrections, 9 runs: 2 to 4 s each on 4 vCPUs (Intel Xeon), summing to 24 s.", "Its runs, timed or not, include those on the perfect crystal, and any on an element, but not those behind its hull of competing phases."]}}